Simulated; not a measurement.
{"formula": "Be2TeSe", "space_group": "I-42d", "property": "point defect", "of": {"defect": "Se on Te's site"}, "method": {"name": "HSE06 supercell at one k-point, with the atoms held where r²SCAN left them after a search in PBEsol, and corrected for its size", "program": "VASP 6.6.1, with our DFT code for the band gap and the permittivities, and pydefect 0.10.1 for the correction"}, "notes": ["An electron that might trap itself beside it wasn't sought. Only the nearest neighbours are listed, so longer bonds may be left out.", "The remaining notes are on the crystal's structure and ground state.", "The gap in r²SCAN is typically 20 to 30% too narrow, by our tests.", "With spin–orbit coupling a gap in r²SCAN is usually too narrow, so it needn't be nearer the real one than the gap without."], "caution": "Some of these results are doubtful; see the notes after them.", "structure": {"cell": {"a": 5.412, "c": 10.811}, "sites": [["Be", "8d", 0.2779, 0.25, 0.125], ["Te", "4a", 0, 0, 0], ["Se", "4b", 0, 0, 0.5]], "relaxed_in": "r²SCAN", "starting_structure": "a calculated one from the Alexandria database"}, "values": {"host_band_gap_eV": 2.95, "stable_charges": [0], "transition_levels": []}, "ground_state": {"method": "r²SCAN", "program": "our DFT code", "energy_above_hull_meV_per_atom": 28, "magnetic_order": "none"}, "notes_on_the_results": {"notes": ["Charges from +2 to −2 were calculated, in a supercell of 48 atoms whose images lie 10.1 Å apart. There, at one mean-value k-point, away from Γ, VASP relaxed 17 defect structures with PBEsol, and then, with r²SCAN, the best at each charge that the defect held. A relaxation stops, often at its first step in the second functional, once it is predicted to gain under 4 meV more in the first or 8 meV in the second, and that gain is counted. One that runs out of steps may have up to 50 meV left. The size correction (after Kumagai and Oba) uses a static permittivity of 8.0.", "VASP then ran HSE06 on one of the defect's structures and on the perfect cell, with the atoms held. Those are the states that were stable in r²SCAN or might become so, and the hybrid hasn't tested any other charge. The valence-band top is the perfect cell's highest level, moved by r²SCAN's step from its k-point to the true top, and the gap of 3.0 eV is HSE06's by our DFT code. These values leave out spin–orbit coupling, which narrows the ground state's gap by 0.19 eV.", "The defect is neutral at every Fermi level, with no level found in the gap. No positive state was found to be stable in the gap. No negative state was found to be stable in the gap.", "Counting from the valence-band top, the study from r²SCAN's energies, in the same gap, has no level in the gap.", "At a charge of 0, it has 4 Be at 2.29 Å, where Te had 4 Be at 2.43 Å.", "HSE06 often makes so wide a gap too narrow, by a few tenths of an eV or, in the widest, by over 2 eV, so levels may lie further from one edge or both than is given, and one just inside the true gap may be missed."], "on_the_method": {"known_error": "This sort of defect wasn't checked systematically, but donors' levels deeper than 0.1 eV were 0.3 eV from measured ones on average, and anion vacancies' 0.5 eV."}}, "run_times": {"this_property": ["Our DFT code, r²SCAN single point (8 atoms, 75 k-points): 6 s on 4 vCPUs (Intel Xeon Platinum 8375C).", "Our DFT code, HSE06 single point with band energies (8 atoms, 75 k-points, bands at 1 k-point): 41 s on 16 vCPUs (AMD EPYC).", "Our DFT code, r²SCAN single point with band energies (8 atoms, 147 k-points, bands at 4 k-points): 9 s on 4 vCPUs (AMD EPYC).", "Our DFT code, r²SCAN DFPT Γ-point phonons, permittivity and Born charges with their ground state (8 atoms, 5×5×5 k-mesh, further k-points of its own for the field's response): 16 s on 16 vCPUs (AMD EPYC).", "pydefect, finite-size charge corrections, 14 runs: 2 to 3 s each on 4 vCPUs (AMD EPYC), summing to 29 s.", "Its runs, timed or not, include those on the perfect crystal, and the semilocal search for the defect's structures."]}}